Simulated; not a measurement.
{"formula": "RbCd(SO4)2", "space_group": "P-3", "property": "electric field gradients and quadrupole couplings", "method": {"name": "r²SCAN", "program": "dft", "known_error": "In our tests on 74 crystals, none a known magnet or with a U, 83 quadrupole couplings lay typically 10% from the measured ones, but small ones can be far off, and in four salts with nearly degenerate d orbitals Fe's Mössbauer splittings were mostly 1.6 to 3 times too large."}, "notes": ["The gradients are for atoms at rest. Vzz is the tensor's principal value of largest size. A coupling is the size of eQVzz/h, for the isotope's tabulated quadrupole moment Q (Stone, IAEA, INDC(NDS)-0833, 2021). A site's number counts its element's sites in the structure's order.", "The gradients are those of the magnetic state, whose order, uneven filling of the orbitals or slight distortion can give a site a gradient or an asymmetry that the structure's symmetry forbids. Where it makes a site's atoms differ, the largest is given. An NQR line leaves out the hyperfine field of that order, which would split it.", "The remaining notes are on the crystal's structure and ground state.", "Without a U, r²SCAN can turn an insulating oxide or halide with moments into a metal.", "r²SCAN can give a metal moments that are too large, or that the real one lacks, and can choose the wrong order."], "caution": "Some of these results are doubtful; see the notes after them.", "values": {"sites": {"Rb": {"Vzz_1e21_V_per_m2": 4.06, "asymmetry": 0.0, "Vzz_axis": "along c", "isotope": "87Rb", "quadrupole_coupling_size_MHz": 13.1, "highest_NQR_line_MHz": 6.56}, "Cd": {"Vzz_1e21_V_per_m2": -3.18, "asymmetry": 0.0}, "S": {"Vzz_1e21_V_per_m2": -1.87, "asymmetry": 0.0, "isotope": "33S", "quadrupole_coupling_size_MHz": 3.13, "highest_NQR_line_MHz": 1.57}, "O1": {"Vzz_1e21_V_per_m2": 11.8, "asymmetry": 0.0, "isotope": "17O", "quadrupole_coupling_size_MHz": 7.31, "highest_NQR_line_MHz": 2.19}, "O2": {"Vzz_1e21_V_per_m2": 12.1, "asymmetry": 0.4, "isotope": "17O", "quadrupole_coupling_size_MHz": 7.48, "highest_NQR_line_MHz": 2.18}}}, "structure": {"cell": {"a": 4.98, "c": 8.556}, "sites": [["Rb", "1a", 0, 0, 0], ["Cd", "1b", 0, 0, 0.5], ["S", "2d", "1/3", "2/3", 0.2764], ["O", "2d", "1/3", "2/3", 0.1056], ["O", "6g", 0.0596, 0.3799, 0.3351]], "relaxed_in": "r²SCAN", "starting_structure": "a calculated one from the Alexandria database"}, "ground_state": {"method": "r²SCAN", "program": "dft", "energy_above_hull_meV_per_atom": 82, "magnetic_order": "ferromagnetic", "kind_of_order_is_decided_in_this_method": false}, "notes_on_the_results": {"notes": ["At Cd, S, O1 and O2, a coarser mesh of k-points may change the gradient by up to a quarter, or by 0.04 × 10²¹ V/m² where it is small.", "The remaining notes are on the crystal's structure and ground state.", "The magnetic order is undecided, since a rougher run with opposed spins, which are slight within the atomic spheres, ended near or below parallel spins and wasn't followed up.", "The ground state's Fermi level lies about 0.1 eV below a gap of about 5.2 eV, with 1 hole between them for every 12 atoms."]}, "run_times": {"this_property": ["r²SCAN single point with electric field gradients, 2 runs (12 atoms, spin-polarised): 40 s (576 k-points) and 61 s (1,296 k-points) on 16 vCPUs (Intel Xeon)."]}}